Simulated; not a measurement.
{"formula": "ScTiPd2", "space_group": "Fm-3m", "property": "Bader charges", "method": {"name": "r²SCAN, with Bader's analysis of the density", "program": "our DFT code", "known_error": "In our tests on over 100 crystals, our DFT code's and VASP's mean charges of an element differed by 0.01 e in the median, and by about 0.3 e at most, in perchlorates, where our DFT code's match a calculation with all the electrons."}, "notes": ["A Bader charge is not an oxidation state: in a salt it's usually smaller, and in an alloy it also counts how the atoms share the space.", "Our own script averages the atoms' charges, and gives any maximum of the density on a bond between two like atoms of a non-metal or metalloid to those atoms.", "Electrons between the atoms, as in an electride, count as an atom's unless the density has a maximum there."], "caution": "The crystal's structure or ground state is in some doubt; see the notes after the results.", "values": {"mean_charges_e": {"Sc": 1.61, "Ti": 1.37, "Pd": -1.49}, "mean_basin_volumes_Å3": {"Sc": 10.3, "Ti": 11.2, "Pd": 22.8}}, "structure": {"cell": {"a": 6.453}, "sites": [["Sc", "4a", 0, 0, 0], ["Ti", "4b", 0.5, 0.5, 0.5], ["Pd", "8c", 0.25, 0.25, 0.25]], "relaxed_in": "r²SCAN", "starting_structure": "a calculated one from the Alexandria database"}, "ground_state": {"method": "r²SCAN", "program": "our DFT code", "energy_above_hull_meV_per_atom": 92, "magnetic_order": "antiferromagnetic"}, "notes_on_the_results": {"notes": ["The remaining notes are on the crystal's structure and ground state.", "DFT often gives a metal weak moments that the real one lacks, so this one's may not be real.", "In its magnetic order, a distortion strains the crystal by up to 0.6%, which is averaged out in the structure that is given."]}, "run_times": {"this_property": ["Our DFT code, r²SCAN single point with Bader charges (8 atoms, 1,728 k-points, spin-polarised): 48 s on 16 vCPUs (Intel Xeon)."]}}